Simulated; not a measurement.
{"formula": "TmAgS2", "space_group": "I4_1md", "property": "phonon spectrum", "method": {"name": "harmonic phonons by finite displacements in r²SCAN", "program": "Our DFT code for the forces and phonopy 4.13 for the interpolation, with our own scripts for the force constants and sums", "known_error": "In our tests of r²SCAN, 11 of 136 crystals with a measured structure had an imaginary mode, and in 7 crystals whose lowest mode was at 20i to 73i cm⁻¹, VASP's lay within 9 cm⁻¹ of it."}, "notes": ["The force constants are from frozen waves at 4 distinct wavevectors, on a superlattice that is at least 10 Å across.", "The LO–TO splitting is from Born charges and ε∞ found by perturbation theory in our DFT code with r²SCAN.", "The optical frequencies at Γ are without the shift of the longitudinal modes.", "The zone's boundary is listed only where a wave doubles the cell.", "The dispersion's lines are in the reciprocal axes of the conventional cell, and run from Γ up to the wave that doubles the primitive cell. A point with * is interpolated, which is least sure for the lowest branches, and can make a real mode imaginary. At ζ = 0 the longitudinal modes have their shift for that direction.", "A negative frequency is an imaginary one.", "Wavevectors q are in the reciprocal axes of the conventional cell.", "Our tests of these vibrations against measurement had no crystal with a partly filled 4f shell in the core.", "The remaining notes are on the crystal's structure and ground state.", "A real form can lie above another if it is made at high pressure or temperature. DFT can also misrank two forms, as r²SCAN puts rutile above anatase, and hcp Co above bcc.", "Tm is calculated as trivalent, with its 4f electrons held in the core, so their moment and levels are left out. Its PAW file is pslibrary's, regenerated with an added f projector that was set by agreement with VASP.", "Tm's empty 4f level may really lie below the conduction band, and narrow the gap.", "r²SCAN puts Cu's and Ag's filled d levels too high, so such a compound's gap is typically 0.6 to 1.1 eV too narrow, and can close."], "caution": "Some of these results are doubtful; see the notes after them.", "values": {"has_imaginary_modes": true, "most_imaginary_frequency_cm-1": -65, "most_imaginary_at": "q = (1/2, 1/2, 0)", "highest_frequency_cm-1": 344, "optical_frequencies_at_gamma_cm-1": [12, 12, 37, 37, 44, 46, 65, 65, 108, 147, 147, 183, 183, 186, 238, 245, 257, 266, 266, 296, 296], "highest_longitudinal_frequency_at_gamma_cm-1": 324, "frequencies_at_zone_boundary_cm-1": {"q = (1/2, 1/2, 0)": [-65, -65, 36, 36, 50, 50, 77, 77, 80, 80, 122, 122, 134, 134, 211, 211, 226, 226, 247, 247, 276, 276, 344, 344], "q = (0, 0, 1)": [10, 10, 32, 32, 36, 36, 38, 38, 64, 64, 86, 86, 150, 150, 187, 187, 226, 226, 256, 256, 269, 269, 300, 300], "q = (1/2, 0, 1/2)": [19, 33, 38, 38, 45, 51, 63, 68, 81, 94, 118, 126, 161, 172, 173, 206, 220, 227, 240, 250, 253, 293, 322, 329]}, "dispersion_cm-1": {"(ζ, 0, 0)": {"ζ = 0": [0, 0, 0, 12, 14, 37, 37, 44, 46, 65, 65, 108, 147, 164, 183, 186, 217, 238, 245, 257, 266, 296, 296, 324], "ζ = 1/4*": [16, 26, 28, 36, 41, 41, 52, 61, 67, 74, 99, 113, 159, 168, 191, 194, 199, 238, 244, 253, 262, 295, 310, 327], "ζ = 1/2*": [19, 33, 38, 39, 45, 50, 66, 68, 81, 93, 120, 125, 168, 172, 173, 206, 210, 230, 241, 251, 253, 293, 322, 329], "ζ = 3/4*": [16, 35, 36, 38, 38, 42, 59, 66, 67, 79, 98, 108, 157, 162, 176, 197, 223, 231, 235, 254, 259, 297, 303, 316], "ζ = 1": [10, 10, 32, 32, 36, 36, 38, 38, 64, 64, 86, 86, 150, 150, 187, 187, 226, 226, 256, 256, 269, 269, 300, 300]}, "(ζ, ζ, 0)": {"ζ = 0": [0, 0, 0, 12, 14, 37, 37, 44, 46, 65, 65, 108, 147, 164, 183, 186, 217, 238, 245, 257, 266, 296, 296, 324], "ζ = 1/8*": [18, 21, 21, 33, 42, 43, 46, 51, 53, 76, 80, 110, 148, 159, 189, 191, 215, 241, 243, 248, 269, 294, 305, 325], "ζ = 1/4*": [25, 29, 31, 39, 54, 54, 57, 70, 89, 98, 106, 115, 129, 134, 197, 209, 214, 233, 239, 250, 269, 290, 323, 331], "ζ = 3/8*": [-25, -20, 33, 41, 50, 56, 68, 78, 89, 90, 113, 116, 128, 128, 205, 216, 218, 230, 241, 251, 270, 284, 338, 339], "ζ = 1/2": [-65, -65, 36, 36, 50, 50, 77, 77, 80, 80, 122, 122, 134, 134, 211, 211, 226, 226, 247, 247, 276, 276, 344, 344]}, "(0, 0, ζ)": {"ζ = 0": [0, 0, 0, 12, 12, 37, 37, 44, 51, 65, 65, 108, 147, 147, 183, 183, 237, 245, 257, 266, 266, 284, 296, 296], "ζ = 1/4*": [10, 10, 13, 13, 27, 37, 37, 43, 50, 65, 65, 105, 147, 147, 184, 184, 235, 240, 261, 265, 265, 283, 297, 297], "ζ = 1/2*": [11, 11, 22, 22, 36, 36, 41, 42, 56, 64, 64, 99, 148, 148, 185, 185, 231, 234, 261, 261, 265, 279, 298, 298], "ζ = 3/4*": [11, 11, 29, 29, 36, 36, 39, 40, 64, 64, 74, 93, 149, 149, 187, 187, 228, 229, 258, 258, 267, 273, 299, 299], "ζ = 1": [10, 10, 32, 32, 36, 36, 38, 38, 64, 64, 86, 86, 150, 150, 187, 187, 226, 226, 256, 256, 269, 269, 300, 300]}}, "density_of_states": {"bin_width_cm-1": 20, "percent_of_modes": [2, 13, 11, 9, 6, 6, 5, 4, 2, 4, 4, 9, 7, 4, 4, 2, 5, 1], "percent_imaginary": 1.0}, "mean_frequency_cm-1": null, "zero_point_energy_meV_per_atom": null, "vibrational_entropy_J_per_K_mol_atoms": null, "isochoric_heat_capacity_J_per_K_mol_atoms": null}, "structure": {"cell": {"a": 5.354, "c": 11.871}, "sites": [["Ag", "4a", 0, 0, 0], ["Tm", "4a", 0, 0, 0.4624], ["S", "4a", 0, 0, 0.233], ["S", "4a", 0, 0, 0.6876]], "relaxed_in": "r²SCAN", "starting_structure": "a calculated one from the Materials Project"}, "ground_state": {"method": "r²SCAN", "program": "our DFT code", "energy_above_hull_meV_per_atom": 18, "magnetic_order_without_4f_moments": "none"}, "notes_on_the_results": {"notes": ["There are imaginary modes at 1 of the 4 wavevectors that were calculated. The lowest calculated mode is 65i cm⁻¹ at q = (1/2, 1/2, 0). It has 93% of its kinetic energy on S, and moves the atoms mostly perpendicular to c. S moves furthest. So the crystal would distort at 0 K, unless zero-point motion prevents it. Heat can make such a structure stable, which harmonic phonons can't show.", "The sums over the modes don't count as values, since they need every mode to be real. With every imaginary mode, which is 1.0% of all, taken as a real one of the same size, the sums over the zone give a mean frequency of 149 cm⁻¹, a zero-point energy of 27.6 meV per atom, and at 298 K an entropy of 41.3 and a heat capacity of 23.5 J/(K·mol of atoms).", "The remaining notes are on the crystal's structure and ground state.", "The crystal lies 18 meV per atom above another structure of this formula, one built by analogy in space group Pnma."]}, "run_times": {"this_property": ["Our DFT code, r²SCAN single point, 11 runs (8 atoms, 128 k-points): 18 to 42 s each on 4 vCPUs (AMD EPYC), summing to 6.0 min.", "Our DFT code, r²SCAN single point, 26 runs (16 atoms, 64 k-points): 9 to 20 s each on 16 vCPUs (AMD EPYC), summing to 6.5 min.", "Our DFT code, r²SCAN DFPT permittivity and Born charges with their ground state (8 atoms, 5×5×5 k-mesh, 6×6×6 k-mesh for the field's response in a reduced basis, 8×8×8 k-mesh for the sum of the electric susceptibility): 67 s on 16 vCPUs (AMD EPYC).", "phonopy, phonon spectrum and thermal properties from given force constants (8 atoms): 2 s on 4 vCPUs (AMD EPYC).", "phonopy, phonon density of states from given force constants (8 atoms): 2 s on 4 vCPUs (AMD EPYC).", "phonopy, phonon dispersion from given force constants (8 atoms): 2 s on 4 vCPUs (AMD EPYC).", "Together these used 2.4 vCPU-hours."]}}